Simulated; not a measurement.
{"material": "amorphous Zn₆₀Ga₁₅Sn₁₄In₁₁ oxide", "family": "amorphous oxide semiconductors", "design": {"base": "Zn", "second": "Sn", "second_percent": 14, "third": "Ga", "third_percent": 15, "fourth": "In", "fourth_percent": 11}, "nominal_atomic_percent": {"Ga": 6.61, "In": 4.85, "O": 55.95, "Sn": 6.17, "Zn": 26.43}, "method": "One cell of this glass, which learned potentials quenched from the melt and DFT then relaxed. One cell's values scatter about the glass's. Springs kept the hot anions from pairing. So fast a quench leaves more disorder than a real glass has, and the composition may really crystallise or unmix. VASP then calculated the cells in r²SCAN+rVV10 at one k-point, without spin. A cell counts as relaxed if no force is over 0.15 eV/Å. A learned potential proposes how the ions follow a strain or a field, and directions in which it slides are pinned. That can leave one cell's modulus a fifth too high. The moduli are Voigt's averages, an upper bound. Neighbours are counted within 1.32 times the cation's usual distance to its three nearest anions, and their means are over the cations. The mean bond length averages each kind of bond's median. The formation energy is from the elements' crystals and molecules, whose runs had their own cutoff and k-meshes, with no correction. The electrons' responses are plain r²SCAN's. ε∞ is from our DFT code, by perturbation theory on a 3×3×3 mesh, with the cells as VASP had relaxed them. The ions' part of κ is VASP's, with Born charges from a finite field at one k-point. The spectrum is VASP's, of independent electrons on a 3×3×3 mesh, with the empty bands raised by HSE06's shift. Tauc's line is fitted where α is 30,000 to 200,000 per cm, and no gap is given where it ends well below the cells' lowest transitions. The index is at 633 nm, from our DFT code's ε∞, with that spectrum's dispersion.", "check_against_measurements": {"summary": "Against measurements on dense films and bulk glasses of oxides and oxynitrides, this method's mean error, and its root-mean-square error in a change, were: density 1% low and 5% (45 cases); Young's modulus 18% low and 21% (29 cases); index 1% high and 3% (34 cases); dielectric constant κ 3% low and 37% (76 cases); Tauc gap 13% low and 23% (31 cases, and 1 with no value). Over amorphous materials of all sorts, they were 1% high and 2% for 50 bond lengths, and 1% high and 13% for 53 coordination numbers. No formation energy or thermal conductivity was compared. Those cases had ε∞ from VASP's finite field at one k-point, so the index and κ with our DFT code's ε∞ haven't been compared with measurements.", "properties": {"density": {"bar": "met", "least_change_taken_as_resolved": "12%"}, "Young's modulus": {"bar": "missed, with an error in a change of 21% (23% among films), against a bar of 11% and 64% for predicting no change", "least_change_taken_as_resolved": "26%"}, "refractive index": {"bar": "missed, with an error in a change of 4.1% among films, against a bar of 3.5% and 19% for predicting no change", "least_change_taken_as_resolved": "7%"}, "dielectric constant κ": {"bar": "missed, with an error in a change of 37% (45% among films), against a bar of 15% and 90% for predicting no change", "least_change_taken_as_resolved": "57%"}, "mean bond length": {"bar": "missed, with an error in a change of 2.7% among films, against a bar of 2% and 22% for predicting no change", "least_change_taken_as_resolved": "4%"}, "mean coordination number": {"bar": "missed, with an error in a change of 13% (15% among films), against a bar of 10% and 69% for predicting no change", "least_change_taken_as_resolved": "17%"}}}, "atoms_in_the_cell": {"Ga": 7, "In": 5, "O": 57, "Sn": 6, "Zn": 27}, "density_g_per_cm3": 6.094, "youngs_modulus_gpa": 112.699, "mean_coordination": 4.733, "mean_bond_length_angstrom": 2.015, "formation_energy_ev_per_atom": -1.717, "static_dielectric_constant": 15.668, "refractive_index": 2.136, "bulk_modulus_gpa": 112.957, "shear_modulus_gpa": 42.25, "electronic_dielectric_constant": 4.312, "hse06_gap_between_levels_at_gamma_ev": 2.335, "failures": [], "structure_from_the_learned_potential": {"cubic_cell_side_angstrom": 10.685, "positions_angstrom": {"Ga": [[8.671, 1.038, 3.727], [1.732, 0.856, 0.574], [9.77, 3.62, 9.673], [2.542, 10.11, 8.195], [2.594, 9.705, 3.212], [6.68, 3.886, 0.498], [4.197, 7.187, 3.901]], "In": [[9.072, 4.49, 4.626], [10.017, 10.651, 9.004], [7.817, 8.349, 9.407], [3.166, 1.595, 5.547], [0.574, 9.944, 5.428]], "O": [[3.587, 6.012, 8.444], [10.286, 5.858, 5.731], [1.794, 9.947, 1.565], [3.613, 3.008, 8.541], [10.457, 5.187, 3.006], [10.358, 4.741, 0.308], [8.848, 3.54, 6.636], [0.481, 1.954, 1.406], [2.617, 8.598, 9.28], [1.468, 3.033, 5.928], [2.198, 3.245, 3.102], [6.216, 2.08, 0.008], [10.043, 0.42, 6.845], [8.167, 6.759, 7.884], [7.769, 10.308, 8.538], [7.162, 9.25, 3.359], [1.983, 0.45, 4.233], [4.46, 7.161, 5.734], [7.639, 6.233, 4.802], [10.071, 10.483, 3.531], [9.556, 8.648, 5.78], [0.474, 7.371, 0.87], [4.673, 0.213, 5.96], [10.01, 8.55, 8.784], [3.382, 1.603, 0.621], [6.059, 5.144, 7.207], [1.368, 0.506, 9.471], [2.122, 5.744, 5.716], [1.192, 8.497, 3.732], [2.595, 4.722, 0.736], [5.628, 6.724, 2.795], [4.329, 3.293, 5.257], [7.911, 1.407, 2.131], [9.79, 10.054, 0.492], [7.801, 4.784, 1.747], [2.071, 0.745, 7.058], [5.302, 3.899, 2.119], [7.943, 4.004, 9.578], [0.929, 6.553, 8.038], [7.143, 3.529, 4.413], [5.768, 7.966, 9.003], [9.291, 1.789, 9.775], [7.536, 0.7, 5.147], [5.367, 4.935, 10.356], [9.839, 2.411, 4.295], [3.816, 7.474, 0.827], [2.79, 6.192, 3.241], [6.241, 1.97, 7.614], [6.619, 9.01, 6.16], [4.326, 10.526, 8.94], [9.372, 7.647, 2.755], [5.882, 9.618, 0.676], [4.198, 9.033, 3.631], [5.214, 0.904, 3.207], [0.439, 3.588, 8.45], [7.93, 7.312, 0.493], [1.974, 8.863, 6.718]], "Sn": [[2.829, 7.066, 7.002], [9.329, 6.09, 1.419], [4.438, 8.832, 10.218], [10.579, 9.089, 2.063], [5.814, 10.133, 4.526], [9.937, 7.246, 7.148]], "Zn": [[3.249, 4.567, 9.655], [5.791, 10.555, 7.545], [0.905, 6.487, 4.146], [4.517, 1.717, 9.726], [0.874, 4.704, 6.883], [4.944, 3.566, 7.156], [6.398, 6.935, 6.222], [9.372, 1.23, 0.986], [0.924, 7.677, 9.691], [8.291, 7.989, 4.329], [6.672, 5.181, 3.367], [5.512, 6.072, 8.82], [4.734, 5.788, 1.286], [2.773, 4.361, 4.552], [7.274, 2.464, 6.054], [7.855, 4.77, 7.778], [3.563, 3.154, 1.717], [7.423, 1.842, 9.136], [5.557, 2.705, 3.709], [1.799, 2.273, 8.212], [8.283, 10.098, 6.53], [10.366, 2.274, 6.307], [0.821, 1.892, 3.43], [0.906, 4.003, 1.697], [6.685, 8.193, 1.814], [6.181, 0.69, 1.497], [2.19, 6.571, 1.388]]}}, "structure_relaxed_by_dft": {"cubic_cell_side_angstrom": 10.665, "positions_angstrom": {"Ga": [[8.639, 1.061, 3.722], [1.732, 0.855, 0.553], [9.765, 3.615, 9.67], [2.538, 10.072, 8.152], [2.599, 9.681, 3.18], [6.666, 3.875, 0.521], [4.205, 7.174, 3.917]], "In": [[9.063, 4.494, 4.616], [9.989, 10.634, 8.979], [7.79, 8.339, 9.386], [3.165, 1.6, 5.51], [0.582, 9.952, 5.418]], "O": [[3.584, 5.918, 8.397], [10.27, 5.849, 5.726], [1.787, 9.921, 1.534], [3.587, 2.978, 8.511], [10.45, 5.197, 3.007], [10.35, 4.756, 0.307], [8.839, 3.539, 6.637], [0.479, 1.966, 1.378], [2.641, 8.509, 9.187], [1.479, 3.028, 5.937], [2.206, 3.223, 3.112], [6.205, 2.067, 0.008], [10.012, 0.433, 6.833], [8.151, 6.763, 7.852], [7.737, 10.292, 8.514], [7.153, 9.256, 3.346], [1.989, 0.45, 4.2], [4.463, 7.16, 5.755], [7.635, 6.222, 4.797], [10.055, 10.489, 3.521], [9.55, 8.65, 5.76], [0.469, 7.365, 0.87], [4.646, 0.202, 5.964], [9.995, 8.541, 8.766], [3.388, 1.59, 0.61], [6.064, 5.125, 7.2], [1.37, 0.467, 9.429], [2.126, 5.749, 5.71], [1.185, 8.48, 3.707], [2.595, 4.719, 0.754], [5.623, 6.712, 2.79], [4.334, 3.296, 5.244], [7.872, 1.434, 2.125], [9.743, 10.039, 0.488], [7.802, 4.77, 1.768], [2.046, 0.709, 6.992], [5.301, 3.885, 2.126], [7.931, 4.004, 9.581], [0.916, 6.515, 8.041], [7.151, 3.518, 4.409], [5.746, 7.936, 8.971], [9.282, 1.785, 9.749], [7.506, 0.71, 5.145], [5.336, 4.911, 10.356], [9.828, 2.427, 4.284], [3.794, 7.474, 0.832], [2.808, 6.17, 3.237], [6.21, 1.974, 7.616], [6.612, 8.986, 6.139], [4.304, 10.497, 8.923], [9.32, 7.653, 2.737], [5.889, 9.587, 0.655], [4.204, 9.016, 3.626], [5.181, 0.901, 3.205], [0.463, 3.579, 8.456], [7.912, 7.281, 0.472], [1.936, 8.819, 6.678]], "Sn": [[2.83, 7.055, 7.021], [9.312, 6.085, 1.421], [4.429, 8.809, 10.192], [10.547, 9.081, 2.056], [5.797, 10.116, 4.526], [9.933, 7.251, 7.128]], "Zn": [[3.211, 4.523, 9.648], [5.786, 10.543, 7.54], [0.911, 6.49, 4.163], [4.523, 1.717, 9.689], [0.89, 4.704, 6.892], [4.912, 3.58, 7.149], [6.407, 6.915, 6.239], [9.336, 1.239, 0.985], [0.92, 7.648, 9.676], [8.266, 7.992, 4.336], [6.652, 5.171, 3.376], [5.5, 6.034, 8.822], [4.689, 5.767, 1.307], [2.782, 4.374, 4.54], [7.251, 2.474, 6.066], [7.859, 4.775, 7.781], [3.56, 3.132, 1.724], [7.415, 1.862, 9.115], [5.564, 2.696, 3.707], [1.787, 2.239, 8.159], [8.266, 10.083, 6.512], [10.344, 2.283, 6.297], [0.812, 1.881, 3.405], [0.905, 4.002, 1.709], [6.697, 8.173, 1.811], [6.152, 0.68, 1.49], [2.17, 6.572, 1.401]]}}, "run_times": ["r²SCAN response to a field in our DFT code, 4 runs (98 to 102 atoms): 25 to 34 s each on one H100."]}